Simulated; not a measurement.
{"formula": "C16H14O2", "space_group": "P2_1", "property": "spin–orbit splittings at the band edges", "method": {"name": "r²SCAN with spin–orbit coupling", "program": "dft", "known_error": "In our tests on 11 semiconductors with no atom heavier than tellurium, r²SCAN's split-off energies were typically 5% under the measured ones (in Carrier and Wei, arXiv:cond-mat/0403409), while its gaps are usually too narrow, and its spin splittings have had only one test against measurement (Sakano et al., arXiv:1205.3005)."}, "notes": ["The bands, and so the gap, were made self-consistent with spin–orbit coupling, with no atom moved.", "Coordinates of k are in the reciprocal axes of the conventional cell.", "The remaining notes are on the crystal's structure and ground state.", "In a crystal of molecules, the gap in r²SCAN+rVV10 was typically 35 to 45% narrower than by G₀W₀ in our tests."], "structure": {"cell": {"a": 5.868, "b": 7.526, "c": 13.321, "beta": 95.83}, "sites": [["C", "2a", 0.0054, 0, 0.0642], ["C", "2a", 0.0169, 0.6014, 0.7616], ["C", "2a", 0.0053, 0.3734, 0.4747], ["C", "2a", 0.0688, 0.7939, 0.6166], ["C", "2a", 0.082, 0.1933, 0.3318], ["C", "2a", 0.1067, 0.0961, 0.1474], ["C", "2a", 0.0995, 0.9986, 0.9738], ["C", "2a", 0.1846, 0.6681, 0.285], ["C", "2a", 0.2303, 0.3501, 0.5169], ["C", "2a", 0.3072, 0.1916, 0.1361], ["C", "2a", 0.3001, 0.0951, 0.9634], ["C", "2a", 0.309, 0.1727, 0.3732], ["C", "2a", 0.3812, 0.2495, 0.4661], ["C", "2a", 0.4052, 0.1907, 0.0454], ["C", "2a", 0.3934, 0.6773, 0.255], ["C", "2a", 0.438, 0.7043, 0.1482], ["H", "2a", 0.0202, 0.9259, 0.9093], ["H", "2a", 0.1118, 0.9535, 0.4865], ["H", "2a", 0.0317, 0.675, 0.2318], ["H", "2a", 0.152, 0.4289, 0.9278], ["H", "2a", 0.1581, 0.6543, 0.3639], ["H", "2a", 0.2441, 0.8096, 0.6497], ["H", "2a", 0.2851, 0.4101, 0.5894], ["H", "2a", 0.286, 0.6744, 0.0965], ["H", "2a", 0.3873, 0.2714, 0.1974], ["H", "2a", 0.4266, 0.0924, 0.3346], ["H", "2a", 0.4552, 0.1707, 0.6907], ["H", "2a", 0.4393, 0.7651, 0.9608], ["H", "2a", 0.4444, 0.7288, 0.5006], ["H", "2a", 0.492, 0.8415, 0.1361], ["O", "2a", 0.2089, 0.5349, 0.7623], ["O", "2a", 0.3761, 0.0879, 0.8715]], "relaxed_in": "r²SCAN+rVV10", "starting_structure": "a measured one from the Crystallography Open Database"}, "values": {"r²SCAN_gap_without_the_coupling_eV": 3.11, "r²SCAN_gap_with_the_coupling_eV": 3.11, "valence_top_at": "near k = (0.33, 0, 0.33)", "conduction_bottom_at": "zone-boundary point k = (0.5, 0, −0.5)", "valence_spin_splitting_meV": 1, "conduction_spin_splitting_meV": 0, "conduction_spin_splitting_coefficient_α_eV_Å": "under 0.05"}, "ground_state": {"method": "r²SCAN+rVV10", "program": "dft", "energy_above_hull_meV_per_atom": 210, "magnetic_order": "none"}, "notes_on_the_results": {"notes": ["Without the coupling, neither edge is a threefold level that lies clear of the other bands, so no split-off energy is given.", "Spins at the valence edge: the band's two branches lie within 1 meV of each other. The edge is a valley away from the k-points at which time reversal makes them meet, so it has no linear coefficient.", "Spins at the conduction edge: the band's two branches lie within 1 meV of each other. Near the zone-boundary point k = (0.5, 0, −0.5) they have no splitting that is linear in k, or one with a coefficient under 0.05 eV Å.", "The remaining notes are on the crystal's structure and ground state.", "Its volume ends 9% smaller than in the measured structure from which it began. The calculation leaves out thermal and zero-point expansion."]}, "run_times": {"this_property": ["r²SCAN single point, 2 runs (64 atoms): 6 s (16 k-points) and 33 s (72 k-points) on 16 vCPUs (Intel Xeon).", "r²SCAN single point with band energies, 2 runs (64 atoms, 16 k-points): 24 s (bands at 15 k-points) and 42 s (bands at 56 k-points) on 16 vCPUs (Intel Xeon).", "r²SCAN+SOC single point with band energies (64 atoms, 16 k-points, with a search for the band edges over many further k-points): 3.9 min on 16 vCPUs (Intel Xeon).", "Together these used 90 vCPU-minutes."]}}